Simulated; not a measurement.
{"material": "amorphous SiO₂/largely crystalline HfO₂ with an oxide layer of 50% Be and 50% Sn", "family": "dipole layers between amorphous silica and largely crystalline hafnia", "design": {"dopant": "Sn", "codopant": "Be", "share": 50}, "added_cations_1e14_per_cm2": {"Be": 3.63, "Sn": 3.63}, "method": "Learned potentials made this structure. NEP89 quenched the two films, and PET-MAD relaxed them, and then, with every mass set to 25 u, melted the middle of the stack at 5000 K, held it at 3200 K for 4.5 ps, cooled it to 1400 K in 9 ps and then to 100 K, and relaxed it. r²SCAN at 500 eV (PAW, Γ point, dipole correction) then relaxed it for up to 12 steps, towards 0.12 eV/Å. Atoms tagged 0 stayed where the potentials put them, and those tagged 2 moved as one body. The undoped stacks' and crystalline oxides' values were calculated beforehand in the DFT code, with the same PAW files. A threshold shift is the vacuum step of a blank, which is the same stack with a layer of HfO₂, less this stack's.", "check_against_measurements": "This method missed its check: for six elements, differences between mean shifts were 0.32 V off, where 0.25 was allowed and predicting no change gives 0.44. That supports a large change's direction, and not its size. The other quantities are unchecked. No measured shift was compared for Be. No measured shift was compared for Sn.", "limits": "There is no silicon channel, gate metal or fixed charge, and the layer was put at the interface by hand. The potentials have no explicit long-range electrostatics. PET-MAD's energies favour large dipoles more than r²SCAN's do, so it probably exaggerates differences between layers. The slab's free faces can set its gap. The melt's height is fixed by an assumed volume for each oxide, which the added thickness mostly repeats.", "note": "This is one small glass. Its step scatters from glass to glass by 0.6 to 1.2 V, depending on the layer, so only the mean of many is a prediction. A state's shares are as the DFT code divides it among the atoms, and another division would give other shares.", "zero_of_the_shifts": "The blank only adds HfO₂ to HfO₂, which should shift nothing, yet its vacuum step lies 0.26 ± 0.05 V from that of the stack with no layer, for an unknown cause. So the zero of these shifts is unsure by about that much, and those from the blank were mostly more negative than the measured ones.", "threshold_shift_of_all_cells_V": {"mean": -0.002, "standard_error": 0.074, "cells": 120, "mean_from_the_stack_with_no_layer": 0.257}, "r2SCAN": {"vacuum_step_hafnia_less_silica_eV": -1.828, "slab_gap_eV": 2.897, "highest_filled_state_shares": {"O": 0.95, "Si": 0.0, "Hf": 0.03, "Sn": 0.0, "Be": 0.01}, "lowest_empty_state_shares": {"O": 0.52, "Si": 0.0, "Hf": 0.18, "Sn": 0.3, "Be": 0.0}, "threshold_shift_V": 0.538, "largest_force_left_eV_per_angstrom": 0.093, "dopants": {"Be": {"effective_coordination_number": 3.64, "oxygen_bond_angstrom": 1.622, "share_of_its_oxygens_on_Si": 0.27, "share_of_its_oxygens_on_Hf": 0.73}, "Sn": {"effective_coordination_number": 4.73, "oxygen_bond_angstrom": 2.03, "share_of_its_oxygens_on_Si": 0.4, "share_of_its_oxygens_on_Hf": 0.7}}, "Si_O_Si_bridges": 40, "oxygens_on_one_Si": 16, "O_O_bonds": 0}, "structure_from_the_learned_potentials": {"cell_angstrom": [10.5, 10.5, 29.0], "elements": "O Si O Si O O O Si Si Si Si O O O O O O O Si O O O O O O O O Si Si O O O Si Si Si Si O O O O O Si O Si Si O O Si O O O Si Si Si O O Si O O O O O O O O O O Si Si O O Si O O O Hf Hf O O O O Hf Hf O O Hf O O O Hf Hf O Hf O O O O O O Hf Hf Hf O Hf Hf O O O O O O O O O Hf Hf Hf O O O O Hf Hf O O O Hf O O Hf O Hf Hf O Hf O O O O Hf O O O O Sn O Be O Sn O O O O Sn O Be O Be O O O Be O Sn", "tags": "00011100100010000111001100100010110000110000111000011111110011111011111012211122112222122111112111222211121111111112222122222211112121212212222211111111111111111111", "positions_angstrom": [[5.39, 8.342, 6.104], [2.246, 3.444, 6.187], [2.34, 6.485, 8.172], [1.639, 7.028, 12.027], [9.035, 5.452, 10.819], [8.386, 3.283, 16.57], [1.194, 2.421, 5.47], [0.856, 8.887, 6.686], [7.753, 4.626, 10.361], [4.861, 2.137, 6.802], [2.404, 6.354, 6.542], [0.125, 1.775, 7.795], [9.771, 9.259, 10.535], [1.341, 10.381, 6.248], [5.27, 7.155, 8.419], [6.27, 3.005, 6.814], [5.158, 4.375, 8.662], [1.031, 5.589, 11.524], [1.718, 1.447, 11.593], [7.583, 7.449, 12.536], [3.773, 2.955, 5.895], [7.704, 4.504, 8.698], [9.448, 10.476, 15.51], [5.42, 6.564, 13.237], [3.962, 6.274, 6.174], [1.108, 8.76, 8.283], [2.248, 7.723, 10.632], [6.443, 4.4, 7.667], [5.823, 9.786, 6.717], [7.312, 9.922, 6.128], [7.825, 0.444, 10.712], [1.628, 7.661, 5.947], [6.222, 6.891, 11.814], [7.694, 3.654, 15.06], [0.986, 2.712, 8.775], [5.941, 8.342, 9.275], [6.418, 5.698, 6.675], [5.719, 9.681, 8.346], [3.21, 0.898, 11.948], [0.717, 0.281, 12.046], [4.353, 1.982, 8.353], [0.433, 1.247, 6.291], [5.031, 0.62, 6.244], [8.786, 10.09, 6.681], [10.271, 9.481, 12.052], [5.457, 7.96, 10.818], [2.621, 6.737, 13.265], [1.553, 7.498, 9.185], [9.752, 8.802, 6.418], [9.444, 0.815, 5.829], [1.853, 4.984, 5.852], [1.844, 3.232, 14.052], [0.023, 5.322, 10.262], [8.455, 9.633, 14.489], [1.486, 2.786, 12.518], [1.202, 2.072, 15.03], [7.119, 1.842, 11.099], [4.027, 3.386, 10.86], [0.121, 3.906, 9.422], [8.699, 10.322, 8.296], [7.542, 8.42, 9.553], [6.256, 1.753, 12.495], [4.168, 0.532, 15.97], [0.185, 6.638, 9.351], [1.545, 1.83, 10.023], [2.088, 3.343, 7.786], [1.399, 4.652, 14.582], [8.446, 9.756, 9.772], [4.808, 3.023, 9.496], [8.027, 3.182, 11.096], [6.116, 2.176, 9.906], [5.295, 6.881, 6.817], [6.891, 9.811, 14.742], [7.792, 0.486, 23.526], [7.463, 9.236, 21.713], [0.096, 8.607, 16.3], [4.593, 5.625, 19.429], [0.942, 7.467, 19.898], [10.232, 0.491, 23.475], [4.935, 9.242, 21.516], [6.073, 7.491, 19.662], [2.542, 0.819, 16.935], [1.101, 3.986, 22.002], [2.54, 3.984, 23.528], [4.982, 7.49, 23.475], [8.937, 5.736, 23.102], [6.533, 7.503, 16.145], [7.791, 3.986, 23.53], [2.214, 2.236, 21.714], [9.845, 1.914, 15.694], [4.403, 4.114, 16.234], [1.167, 9.248, 17.966], [7.434, 7.81, 18.116], [9.0, 3.892, 19.292], [2.541, 0.485, 23.528], [8.136, 5.13, 14.581], [0.43, 0.496, 19.917], [5.493, 5.213, 17.624], [7.464, 2.237, 21.714], [3.686, 5.735, 23.103], [3.687, 9.234, 23.101], [6.351, 3.987, 22.003], [0.215, 1.764, 17.525], [10.392, 2.404, 19.376], [10.25, 9.098, 19.42], [2.213, 9.236, 21.713], [5.785, 2.604, 17.753], [9.06, 9.051, 17.732], [1.648, 9.834, 15.609], [1.166, 3.858, 19.607], [3.734, 8.66, 17.441], [8.779, 7.622, 19.784], [3.494, 0.563, 18.791], [6.145, 9.404, 17.836], [4.718, 9.216, 19.268], [1.1, 0.486, 22.002], [8.937, 2.236, 23.103], [10.232, 3.991, 23.472], [10.186, 2.243, 21.518], [8.066, 5.893, 17.975], [7.792, 7.486, 23.527], [1.101, 7.486, 22.0], [8.937, 9.236, 23.102], [2.541, 7.484, 23.526], [10.185, 9.245, 21.516], [10.185, 5.745, 21.516], [7.178, 4.05, 18.154], [0.195, 6.721, 17.66], [6.242, 4.164, 19.932], [5.271, 9.34, 15.955], [2.214, 5.734, 21.713], [2.222, 7.339, 18.106], [6.351, 7.486, 22.002], [6.082, 3.635, 15.222], [6.35, 0.485, 22.001], [9.025, 9.874, 13.01], [7.464, 5.735, 21.716], [10.232, 7.491, 23.472], [2.898, 5.437, 18.096], [3.686, 2.235, 23.104], [4.936, 2.242, 21.519], [4.981, 3.99, 23.474], [4.982, 0.487, 23.474], [4.935, 5.744, 21.518], [9.748, 5.906, 19.295], [5.898, 0.45, 19.942], [2.58, 8.599, 15.282], [1.717, 7.348, 15.778], [4.801, 2.052, 19.39], [8.967, 8.108, 14.967], [2.933, 2.911, 17.211], [3.763, 5.687, 15.233], [3.533, 3.076, 14.15], [4.399, 2.333, 12.516], [0.53, 8.131, 12.553], [4.07, 6.869, 14.051], [4.015, 8.363, 14.737], [2.531, 3.93, 18.587], [6.502, 5.484, 10.992], [3.572, 7.448, 19.649], [8.551, 2.528, 14.27], [2.195, 5.971, 14.807], [3.721, 3.732, 19.626], [7.305, 6.871, 14.433]]}, "structure_after_r2SCAN": {"cell_angstrom": [10.5, 10.5, 29.0], "elements": "O Si O Si O O O Si Si Si Si O O O O O O O Si O O O O O O O O Si Si O O O Si Si Si Si O O O O O Si O Si Si O O Si O O O Si Si Si O O Si O O O O O O O O O O Si Si O O Si O O O Hf Hf O O O O Hf Hf O O Hf O O O Hf Hf O Hf O O O O O O Hf Hf Hf O Hf Hf O O O O O O O O O Hf Hf Hf O O O O Hf Hf O O O Hf O O Hf O Hf Hf O Hf O O O O Hf O O O O Sn O Be O Sn O O O O Sn O Be O Be O O O Be O Sn", "tags": "00011100100010000111001100100010110000110000111000011111110011111011111012211122112222122111112111222211121111111112222122222211112121212212222211111111111111111111", "positions_angstrom": [[5.39, 8.342, 6.104], [2.246, 3.444, 6.187], [2.34, 6.485, 8.172], [1.679, 6.97, 11.966], [9.038, 5.441, 10.819], [8.394, 3.102, 16.292], [1.194, 2.421, 5.47], [0.856, 8.887, 6.686], [7.772, 4.604, 10.343], [4.861, 2.137, 6.802], [2.404, 6.354, 6.542], [0.125, 1.775, 7.795], [9.836, 9.208, 10.444], [1.341, 10.381, 6.248], [5.27, 7.155, 8.419], [6.27, 3.005, 6.814], [5.158, 4.375, 8.662], [1.052, 5.544, 11.482], [1.778, 1.38, 11.512], [7.592, 7.413, 12.41], [3.773, 2.955, 5.895], [7.704, 4.504, 8.698], [9.466, 10.332, 15.321], [5.471, 6.442, 13.142], [3.962, 6.274, 6.174], [1.108, 8.76, 8.283], [2.284, 7.706, 10.608], [6.443, 4.4, 7.667], [5.823, 9.786, 6.717], [7.312, 9.922, 6.128], [7.875, 0.416, 10.683], [1.628, 7.661, 5.947], [6.222, 6.852, 11.72], [7.728, 3.498, 14.773], [0.986, 2.712, 8.775], [5.941, 8.342, 9.275], [6.418, 5.698, 6.675], [5.719, 9.681, 8.346], [3.273, 0.843, 11.867], [0.794, 0.208, 11.984], [4.353, 1.982, 8.353], [0.433, 1.247, 6.291], [5.031, 0.62, 6.244], [8.786, 10.09, 6.681], [10.345, 9.417, 11.954], [5.433, 7.962, 10.801], [2.684, 6.608, 13.153], [1.553, 7.498, 9.185], [9.752, 8.802, 6.418], [9.444, 0.815, 5.829], [1.853, 4.984, 5.852], [1.867, 3.143, 13.934], [0.019, 5.315, 10.246], [8.462, 9.51, 14.299], [1.522, 2.735, 12.4], [1.249, 1.933, 14.852], [7.163, 1.805, 11.063], [4.054, 3.373, 10.857], [0.121, 3.906, 9.422], [8.699, 10.322, 8.296], [7.543, 8.398, 9.55], [6.297, 1.665, 12.452], [4.187, 0.429, 15.709], [0.182, 6.644, 9.356], [1.579, 1.782, 9.962], [2.088, 3.343, 7.786], [1.413, 4.551, 14.48], [8.475, 9.718, 9.752], [4.83, 3.016, 9.485], [8.046, 3.162, 11.077], [6.136, 2.161, 9.892], [5.295, 6.881, 6.817], [6.91, 9.73, 14.541], [7.833, 0.31, 23.219], [7.504, 9.06, 21.406], [0.127, 8.464, 16.028], [4.632, 5.476, 19.14], [0.981, 7.295, 19.592], [10.273, 0.315, 23.168], [4.976, 9.067, 21.21], [6.11, 7.316, 19.379], [2.546, 0.663, 16.667], [1.142, 3.81, 21.694], [2.582, 3.809, 23.221], [5.023, 7.315, 23.168], [8.978, 5.561, 22.794], [6.539, 7.376, 15.916], [7.832, 3.81, 23.223], [2.255, 2.06, 21.407], [9.866, 1.762, 15.441], [4.431, 3.93, 15.998], [1.2, 9.086, 17.685], [7.456, 7.659, 17.846], [9.047, 3.759, 18.988], [2.583, 0.31, 23.221], [8.207, 4.984, 14.358], [0.481, 0.329, 19.616], [5.548, 5.082, 17.347], [7.505, 2.062, 21.407], [3.727, 5.56, 22.796], [3.728, 9.059, 22.794], [6.392, 3.812, 21.696], [0.228, 1.578, 17.258], [10.423, 2.245, 19.088], [10.293, 8.941, 19.128], [2.255, 9.06, 21.406], [5.777, 2.484, 17.427], [9.088, 8.885, 17.468], [1.664, 9.702, 15.323], [1.223, 3.658, 19.317], [3.753, 8.559, 17.176], [8.818, 7.442, 19.504], [3.527, 0.412, 18.527], [6.184, 9.271, 17.585], [4.746, 9.074, 18.989], [1.141, 0.311, 21.695], [8.978, 2.061, 22.796], [10.273, 3.816, 23.165], [10.227, 2.068, 21.21], [8.103, 5.745, 17.653], [7.833, 7.31, 23.22], [1.142, 7.311, 21.693], [8.978, 9.06, 22.795], [2.582, 7.309, 23.219], [10.226, 9.07, 21.209], [10.226, 5.569, 21.209], [7.21, 3.916, 17.853], [0.231, 6.543, 17.363], [6.302, 3.983, 19.628], [5.294, 9.244, 15.716], [2.255, 5.559, 21.406], [2.263, 7.172, 17.816], [6.392, 7.311, 21.695], [6.115, 3.505, 14.913], [6.392, 0.31, 21.694], [9.062, 9.798, 12.853], [7.505, 5.56, 21.408], [10.274, 7.316, 23.165], [2.932, 5.27, 17.828], [3.728, 2.06, 22.796], [4.977, 2.066, 21.212], [5.022, 3.815, 23.167], [5.023, 0.312, 23.167], [4.976, 5.569, 21.211], [9.776, 5.75, 18.98], [5.951, 0.309, 19.635], [2.615, 8.484, 15.036], [1.778, 7.229, 15.561], [4.838, 1.902, 19.086], [8.965, 7.978, 14.758], [2.943, 2.751, 16.982], [3.814, 5.569, 15.079], [3.548, 2.989, 14.064], [4.462, 2.267, 12.451], [0.583, 8.075, 12.514], [4.124, 6.742, 13.932], [4.048, 8.265, 14.51], [2.577, 3.758, 18.315], [6.493, 5.451, 10.911], [3.615, 7.294, 19.353], [8.611, 2.391, 13.987], [2.252, 5.848, 14.652], [3.776, 3.579, 19.346], [7.351, 6.709, 14.253]]}, "run_times": ["melt and quench of 2 cells with the learned potential PET-MAD, 64 runs (164 atoms): 2,167 to 7,486 s each on 4 vCPUs (AMD EPYC, Intel Xeon).", "r²SCAN relaxation, 128 runs (164 atoms): 135 to 988 s each on 16 vCPUs (AMD EPYC, Intel Xeon).", "HSE06 single point, 4 runs (164 atoms): 730 to 1,393 s each on 16 vCPUs (AMD EPYC, Intel Xeon)."]}